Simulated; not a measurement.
{"film": "amorphous In–Ga–Zn oxide (In:Ga:Zn = 1:1:4)", "defect": "a proton", "series": "Protons in whole cells of amorphous In–Ga–Zn oxides, from film to film", "method": "Plane-wave PAW DFT in our DFT code, at the one k-point (¼, ¼, ¼) and at the film's own fixed lattice. r²SCAN found the structures, with the middle of a smooth cutoff at 330 eV in the searches and then at 540 eV. HSE06, DD-PBE0 and HISS are single points at those structures, at 510 eV. DD-PBE0 has 1/ε∞ = 0.272 of exact exchange, by the film's calculated ε∞, and HISS is a double range-separated hybrid. An even number of electrons was relaxed without spin, and then tested for a lower magnetic state in r²SCAN, but not in the hybrids. \"HSE06, relaxed\" has each structure converged again in HSE06. The search alone was at the k-point (½, ½, ½). A site is named by the metals about its O in the perfect film. The proton was relaxed from three starts on every O, and from more on the lower ones, with no anneal of the film. The hydride was relaxed in holes throughout the cell, and again about the lowest. A minimum or a hop wasn't kept if its atoms that move over 0.5 Å are 20 or more, and form a chain across the cell, and so join their own images. A glass can relax for good when it's disturbed. So at low or limiting minima the defect was undone and the film relaxed, and any gain of over 0.05 eV was added back there, and at each minimum that is nearer to that film than to the first. That test can miss a gain, so a low site may still owe some of its depth to one. It can also find a gain that a form hadn't taken, which puts that form too high. H⁻ was also searched at a few single sites of the same cell, at (¼, ¼, ¼) and with its hops. The lowest of those forms count too where, after tests for a chain and for a gain, they lie clearly under the others in r²SCAN or in a hybrid's single point. At −1, H was also searched throughout the cell as a hydroxyl beside two electrons that metals trap, mostly by drawing two metals together as the O between them made way. That search was at (¼, ¼, ¼), and passed over any form whose undoing left the glass itself lower. Each such form has its own correction for images. It had no hops, so how fast it arises is unknown. Hops between those minima were then tried in rounds, the likeliest to carry the flow first, by nudged elastic bands or from guessed saddles, and each saddle was converged and relaxed down both sides. It gets the lesser of their gains, and lies no lower than either. A converged elastic band also joins its own ends, at its top, and a low one that failed to was run longer, with twice the images. A band can step over a narrow saddle or a gain, or pass through a minimum or a hop that spans the cell, and so may join its ends too low. The search paired only minima whose O lie within 3.5 Å in the perfect film, and tried at most two hops between two O. But the film can shift two O together, so a last stage also allowed pairs whose O lie further apart, and any hop that was guessed to be low. It tried those that were likely to lower the way across, in up to six rounds. The long-range barrier is the top of the lowest way that was found from a site to its own periodic image, over the cell's lowest site, without the zero-point energy. The diffusivity D is that of one defect in equilibrium on the whole periodic network, as the mean of three axes. The search aims at the lowest way in any direction, so D is often that of one channel, which repeats from cell to cell. Rates are from harmonic transition-state theory with quantum modes and no thermal expansion, times Skodje and Truhlar's tunnelling factor for a parabolic barrier. A prefactor is one saddle's rate divided by exp(−barrier/kT), so it includes the zero-point energy, which the barrier leaves out. Every method's rate has r²SCAN's prefactor, in which any other mode within 15 cm⁻¹ of zero counts as 15. The modes are the whole cell's, at the search's settings. A site's share of the time includes its vibrations' free energy, and a rate from the lowest site counts only for that site's share. Only the sites and saddles that matter most were converged at 540 eV, and have their own hybrids and modes. The rest keep the search's energies, moved as those moved on average, though a hybrid can reorder them by a few tenths of an eV. A linear fit of ours, of the hybrids' energies to interatomic distances, then picked any further minima of charge +1 that a hybrid might put under the lowest, and up to three of those were converged too. One was passed over if it lay in another relaxed film, or if its own or a neighbour's undoing showed a gain in r²SCAN, or by that fit one of over half its depth in a hybrid. No value is the fit's. It also picked saddles to converge, where their assumed heights made a hybrid's way across seem too low or too high. A step's free energy is never taken as lower than that of either end. Where unconverged minima more than halved D in that way, the weightiest were converged too. A missed hop would make D too low, and a missed deeper site too high. A real film also has rarer and deeper sites than one cell, and other defects that trap, so fewer defects should move more slowly there. A formation energy has the Fermi level at the same method's conduction edge, with the atoms at rest, counts O from ½O₂ and H from ½H₂, and has Kumagai and Oba's correction for a charge's images, as the mean over the cell's converged structures at that charge. The level is the Fermi level at which the lowest forms that were found at the two charges tie, wherever they lie in the cell. It's counted from that edge, so one in the gap is negative. D at the edge is for the Fermi level at the conduction edge, if the proton freely becomes the cell's lowest hydride or, where that was searched, its lowest hydroxyl beside two trapped electrons, which are assumed not to move. It counts H's own three modes in each. A hydride can in fact hop, which may raise it by several decades where the (+1/−1) level is in the gap, while a lower form at −1 would lower it. In, Ga and Zn count as bonded to O within 2.65, 2.35 and 2.5 Å, and to H within 2.45, 2.2 and 2.25. A bond to O is broken or made if it passes that by 0.15 Å on both sides. Each quantity is over those cells that have it.", "film's_making": "The film is modelled by 6 cubic, periodic and stoichiometric cells of 156 atoms, with no surface and no hydrogen of their own. A learned potential cooled each from a melt, at 10 K/ps from 1,900 to 700 K, at no pressure. 2 more of this film's cells were dropped for beginning to crystallise. r²SCAN relaxed the cells to zero pressure, though a cube keeps a shear stress of about 1 GPa, and aged them: it put a vacancy (neutral, and +2) or a proton at each O, or a hydride beside each metal atom, relaxed, undid that and relaxed again, and kept any form that was over 0.04 eV lower with no O–O or metal–metal bond. A wider search can still find lower ones. A sputtered or ALD film isn't made so, and its structure may differ.", "known_errors": {"sites": "In six cells of different compositions, r²SCAN's search for the proton went on with more starts at every O and about 70% more hops, which lowered the lowest site in one, by 0.06 eV. An anneal by a learned potential, of 32 ps at up to 900 K, then led to a deeper site in two, by 0.12 and 0.18 eV (9 and 15% of the long-range barrier), or in all six, by up to 0.5, if changes that span the cell count. None of those cells was of lowered density. Some of a site's depth in a hybrid may be a gain of the film's that r²SCAN lacks. The remaining tests were of defects at single sites in such films. Forms in five compositions were relaxed again in cells eight times as large, in r²SCAN at the lower cutoff and with no new search. Some bare vacancies then gave their electrons to the band, and fell by 0.4 to 1.5 eV (30% of r²SCAN's gap or more), so the small cell can hold forms that a film wouldn't. They were all three neutral ones whose filled level lay within 0.3 eV of the conduction edge, three of 13 from there to 0.7, and seven of nine at +1 within 0.6, but none of 13 deeper forms. With electrons kept at the defect, 39 levels moved by 0.05 eV (root mean square; 4% of that gap), and 81 formation energies by 0.06, but 20 others, in which more than five atoms move over 0.5 Å, by 0.18 (15%). At the same structures, 16 r²SCAN levels differed in VASP by 0.04 eV, and 40 formation energies by 0.07 (root mean squares; 3 and 5% of the gap). From each method's conduction edge, 29 levels lay on average 0.57 eV higher in r²SCAN than in the RPA with G₀W₀'s edge, and 0.40 higher in HSE06 (19 and 14% of G₀W₀'s gap). DD-PBE0's and HISS's differed from the RPA's by 2 and 5% of it (root mean squares), though their gaps are 17% wider. Those tests were made before the hydroxyl was searched at −1. With about twice the starts its energy stayed within 0.05 eV at 17 of 24 sites, fell at six, by up to 0.3 eV (about 25% of r²SCAN's gap), and rose at one, by 0.4. A site then also starts from the whole cell's other minima, which lowered about one in eight, by a median of 0.3 eV and up to 1.2. Others may be missed by as much. In cells eight times as large, 20 forms with two electrons trapped beside one H were relaxed again too. Five of the nine whose filled level lay over r²SCAN's conduction edge or within 0.3 eV of it gave them to the band, but none of 11 deeper ones. With their electrons kept, their levels moved by 0.05 eV (root mean square; 3% of r²SCAN's gap). With the hydroxyl, 13 r²SCAN levels differed in VASP by 0.02 eV (2% of the gap), and 11 lay on average 0.57 eV over the RPA's, HSE06's 0.36 over, DD-PBE0's 0.04 under and HISS's 0.06 over (19, 12, 1 and 2% of G₀W₀'s gap). The correction for images puts its whole charge at the H, which by a model of two point charges lowers its level by about 0.02 eV.", "diffusion": "In six cells of different compositions, r²SCAN's search went on with more starts at every O and about 70% more hops, but within its limits on which minima it pairs. That moved the barrier by at most 0.04 eV (3%), and D at 300 °C by at most 0.4 of a decade. An anneal by a learned potential, of 32 ps at up to 900 K, then led to a deeper site in two, by 0.12 and 0.18 eV (9 and 15% of the barrier, and about a decade in D), or in all six, by up to 0.5, if changes that span the cell count. In 14 cells the lowest site and the two weightiest saddles were converged again in a cell eight times as large, in r²SCAN at the lower cutoff and with no new search. The heights of 27 saddles moved by 0.12 eV (root mean square; 9% of the mean barrier), and by up to 0.3, while 1 didn't converge. None of those cells was of lowered density. Some of a site's depth in a hybrid may be a gain of the film's that r²SCAN lacks. The remaining tests were of single hops in such films. At the full cutoff and with opposite finite differences, 12 hops' r²SCAN prefactors moved by 0.08 of a decade (root mean square; 20%), but the harmonic approximation itself wasn't tested. At the same structures, 31 r²SCAN barriers differed in VASP by 0.05 eV (root mean square; 6%). Against the RPA at the same structures, 36 barriers of defects with H were on average 12% lower in r²SCAN, and 7 to 8% in HSE06 and DD-PBE0, while HISS's scattered by 12%. For 24 of bare vacancies, the root mean square difference was 5% in HSE06 and DD-PBE0, 10% in r²SCAN and 14% in HISS."}, "lab_check": {"sites": "We found no measured thermodynamic level or formation energy of this defect in an amorphous film, so those and their trends with composition are unchecked. r²SCAN and HSE06 make H a shallow donor in crystalline ZnO, In₂O₃ and β-Ga₂O₃, as H or muonium is observed to be, while DD-PBE0 and HISS put its (+1/−1) level 0.3 eV under β-Ga₂O₃'s conduction edge. In dense amorphous InGaZnO₄ each method makes the lowest H⁺ stabler than the lowest H⁻ up to the conduction edge, in all eight cells, and in HSE06 no neutral atom was stable at any of 58 sites, as measured carriers and muons imply. A hydroxyl beside two trapped electrons, which was searched after that check, is stabler than the cell's lowest H⁺ at the edge in one of them in DD-PBE0 and HISS, and in none in r²SCAN or HSE06. With no bar set, H⁻'s filled level there (at the 50 or so sites where it stood out from the valence band) was on average 27% shallower in HSE06 than a measured state that grows with H but may be OH's, and 3 to 6% deeper in HISS and DD-PBE0. Five of hydrogen's harmonic wavenumbers in crystalline ZnO and In₂O₃ were 5.3% from measured ones in r²SCAN (root mean square, with the stretches' anharmonicity taken out), which just misses our bar of 5%. HSE06's gap of amorphous InGaZnO₄ is 21% under measured ones, and DD-PBE0's and HISS's are 8 to 9% over.", "diffusion": "For H⁺ in crystalline In₂O₃, HSE06's diffusivity at 450 °C was 6 times the measured one, within our bar of 30 times, but its activation energy was 44% (0.21 eV) too high, which misses our bar of 25%. In amorphous InGaZnO₄, HSE06's diffusivity (a geometric mean of eight cells) was off from four measured ones by a factor of 12 (from the logarithms' root mean square), within the bar of 30, being about 12 times too low at 100 °C and 19 times too high at 400. Its activation energy was 54% (0.44 eV) over the slope through those four, which misses the bar of 25%, and the other methods' were 46 to 68% over. The search was widened after the first comparison, in which HSE06 had a factor of 14 and 61%. The four are from one study, by way of a later paper's figure, of films rich in H whose ratio we took to be 1:1:1, and don't lie on one line: deuterium's slope up to 200 °C is 0.89 eV, and H's from 300 °C is 1.29. In crystalline ZnO, where we set no bar as measured slopes disagree, HSE06's diffusivity at 300 °C was about 85 times two measured ones, which traps may lower. Models of films' anneals and transistors' drift that were built on like calculations have missed their tests against measurements."}, "density_g/cm³": 5.7, "cells": 6, "the level (+1/−1) between a cell's lowest forms, with H⁻ alone at −1, from the conduction edge, in eV": {"cells": 6, "mean": {"r²SCAN": 0.95, "HSE06": 0.78, "DD-PBE0": 0.4, "HISS": 0.47, "HSE06, relaxed": 0.76}, "standard_deviation": {"r²SCAN": 0.15, "HSE06": 0.15, "DD-PBE0": 0.15, "HISS": 0.15, "HSE06, relaxed": 0.16}, "least": {"r²SCAN": 0.66, "HSE06": 0.5, "DD-PBE0": 0.12, "HISS": 0.19, "HSE06, relaxed": 0.48}, "most": {"r²SCAN": 1.11, "HSE06": 0.95, "DD-PBE0": 0.57, "HISS": 0.63, "HSE06, relaxed": 0.96}}, "the level (+1/−1) between a cell's lowest forms, with the lower of H⁻ and a hydroxyl beside two trapped electrons, from the conduction edge, in eV": {"cells": 6, "mean": {"r²SCAN": 0.73, "HSE06": 0.53, "DD-PBE0": 0.16, "HISS": 0.29, "HSE06, relaxed": 0.51}, "standard_deviation": {"r²SCAN": 0.27, "HSE06": 0.28, "DD-PBE0": 0.29, "HISS": 0.35, "HSE06, relaxed": 0.28}, "least": {"r²SCAN": 0.22, "HSE06": 0.0, "DD-PBE0": -0.39, "HISS": -0.37, "HSE06, relaxed": -0.02}, "most": {"r²SCAN": 0.93, "HSE06": 0.78, "DD-PBE0": 0.43, "HISS": 0.61, "HSE06, relaxed": 0.79}, "note": "In 4 of those cells it rests on a trap that is shallow in r²SCAN, and half or more of such forms ionised in a larger cell."}, "a cell's lowest formation energy at charge +1, with the Fermi level at the conduction edge, in eV": {"cells": 6, "mean": {"r²SCAN": -1.13, "HSE06": -0.99, "DD-PBE0": -0.62, "HISS": -0.78, "HSE06, relaxed": -0.97}, "standard_deviation": {"r²SCAN": 0.12, "HSE06": 0.14, "DD-PBE0": 0.15, "HISS": 0.2, "HSE06, relaxed": 0.17}, "least": {"r²SCAN": -1.34, "HSE06": -1.25, "DD-PBE0": -0.9, "HISS": -1.15, "HSE06, relaxed": -1.29}, "most": {"r²SCAN": -0.97, "HSE06": -0.85, "DD-PBE0": -0.49, "HISS": -0.61, "HSE06, relaxed": -0.83}}, "a cell's lowest formation energy at charge −1 as H⁻, with the Fermi level at the conduction edge, in eV": {"cells": 6, "mean": {"r²SCAN": 0.77, "HSE06": 0.58, "DD-PBE0": 0.18, "HISS": 0.16, "HSE06, relaxed": 0.55}, "standard_deviation": {"r²SCAN": 0.22, "HSE06": 0.22, "DD-PBE0": 0.22, "HISS": 0.24, "HSE06, relaxed": 0.22}, "least": {"r²SCAN": 0.35, "HSE06": 0.15, "DD-PBE0": -0.25, "HISS": -0.29, "HSE06, relaxed": 0.13}, "most": {"r²SCAN": 0.96, "HSE06": 0.79, "DD-PBE0": 0.39, "HISS": 0.39, "HSE06, relaxed": 0.76}}, "the long-range barrier at charge +1, in eV": {"cells": 6, "mean": {"r²SCAN": 1.14, "HSE06": 1.22, "DD-PBE0": 1.24, "HISS": 1.4, "HSE06, relaxed": 1.23}, "standard_deviation": {"r²SCAN": 0.08, "HSE06": 0.09, "DD-PBE0": 0.1, "HISS": 0.12, "HSE06, relaxed": 0.11}, "least": {"r²SCAN": 1.03, "HSE06": 1.09, "DD-PBE0": 1.11, "HISS": 1.22, "HSE06, relaxed": 1.08}, "most": {"r²SCAN": 1.22, "HSE06": 1.34, "DD-PBE0": 1.39, "HISS": 1.52, "HSE06, relaxed": 1.34}}, "D's activation energy from 100 to 400 °C, in eV": {"cells": 6, "mean": {"r²SCAN": 1.05, "HSE06": 1.1, "DD-PBE0": 1.13, "HISS": 1.27, "HSE06, relaxed": 1.12}, "standard_deviation": {"r²SCAN": 0.12, "HSE06": 0.14, "DD-PBE0": 0.14, "HISS": 0.13, "HSE06, relaxed": 0.15}, "least": {"r²SCAN": 0.83, "HSE06": 0.9, "DD-PBE0": 0.94, "HISS": 1.09, "HSE06, relaxed": 0.89}, "most": {"r²SCAN": 1.15, "HSE06": 1.29, "DD-PBE0": 1.33, "HISS": 1.47, "HSE06, relaxed": 1.29}}, "the formation energy at charge +1 at the top of the lowest way of hops across a cell, with the Fermi level at the conduction edge, in eV": {"cells": 6, "mean": {"r²SCAN": 0.01, "HSE06": 0.23, "DD-PBE0": 0.62, "HISS": 0.63, "HSE06, relaxed": 0.26}, "standard_deviation": {"r²SCAN": 0.1, "HSE06": 0.12, "DD-PBE0": 0.13, "HISS": 0.15, "HSE06, relaxed": 0.12}, "least": {"r²SCAN": -0.18, "HSE06": 0.01, "DD-PBE0": 0.39, "HISS": 0.36, "HSE06, relaxed": 0.04}, "most": {"r²SCAN": 0.1, "HSE06": 0.36, "DD-PBE0": 0.78, "HISS": 0.77, "HSE06, relaxed": 0.39}}, "log10 of D, in cm²/s, at 100 °C": {"cells": 6, "mean": {"r²SCAN": -15.7, "HSE06": -16.3, "DD-PBE0": -16.6, "HISS": -18.4, "HSE06, relaxed": -16.4}, "standard_deviation": {"r²SCAN": 1.2, "HSE06": 1.3, "DD-PBE0": 1.3, "HISS": 1.4, "HSE06, relaxed": 1.5}}, "log10 of D, in cm²/s, at 200 °C": {"cells": 6, "mean": {"r²SCAN": -12.7, "HSE06": -13.1, "DD-PBE0": -13.3, "HISS": -14.8, "HSE06, relaxed": -13.2}, "standard_deviation": {"r²SCAN": 0.9, "HSE06": 0.9, "DD-PBE0": 0.9, "HISS": 1.1, "HSE06, relaxed": 1.0}}, "log10 of D, in cm²/s, at 300 °C": {"cells": 6, "mean": {"r²SCAN": -10.7, "HSE06": -11.1, "DD-PBE0": -11.2, "HISS": -12.4, "HSE06, relaxed": -11.1}, "standard_deviation": {"r²SCAN": 0.7, "HSE06": 0.7, "DD-PBE0": 0.7, "HISS": 0.9, "HSE06, relaxed": 0.8}}, "log10 of D, in cm²/s, at 400 °C": {"cells": 6, "mean": {"r²SCAN": -9.3, "HSE06": -9.6, "DD-PBE0": -9.8, "HISS": -10.7, "HSE06, relaxed": -9.7}, "standard_deviation": {"r²SCAN": 0.6, "HSE06": 0.5, "DD-PBE0": 0.5, "HISS": 0.8, "HSE06, relaxed": 0.6}}, "log10 of D at the edge, in cm²/s, at 100 °C": {"cells": 6, "mean": {"r²SCAN": -15.7, "HSE06": -16.3, "DD-PBE0": -18.3, "HISS": -20.1, "HSE06, relaxed": -16.5}, "standard_deviation": {"r²SCAN": 1.2, "HSE06": 1.2, "DD-PBE0": 3.5, "HISS": 3.3, "HSE06, relaxed": 1.3}}, "log10 of D at the edge, in cm²/s, at 200 °C": {"cells": 6, "mean": {"r²SCAN": -12.7, "HSE06": -13.2, "DD-PBE0": -14.7, "HISS": -16.1, "HSE06, relaxed": -13.3}, "standard_deviation": {"r²SCAN": 0.9, "HSE06": 0.8, "DD-PBE0": 2.8, "HISS": 2.7, "HSE06, relaxed": 0.9}}, "log10 of D at the edge, in cm²/s, at 300 °C": {"cells": 6, "mean": {"r²SCAN": -10.7, "HSE06": -11.1, "DD-PBE0": -12.4, "HISS": -13.5, "HSE06, relaxed": -11.2}, "standard_deviation": {"r²SCAN": 0.7, "HSE06": 0.6, "DD-PBE0": 2.3, "HISS": 2.2, "HSE06, relaxed": 0.7}}, "log10 of D at the edge, in cm²/s, at 400 °C": {"cells": 6, "mean": {"r²SCAN": -9.3, "HSE06": -9.7, "DD-PBE0": -10.7, "HISS": -11.7, "HSE06, relaxed": -9.7}, "standard_deviation": {"r²SCAN": 0.6, "HSE06": 0.5, "DD-PBE0": 1.9, "HISS": 1.9, "HSE06, relaxed": 0.5}}, "r²SCAN's_energy_at_charge_+1,_over_its_cell's_mean,_by_the_metals_about_the_O_eV": {"Zn3": "-0.41, with a standard deviation of 0.19 over 9 sites", "InZn2": "-0.31, with a standard deviation of 0.21 over 12 sites", "In2Zn": "-0.25, with a standard deviation of 0.35 over 10 sites", "GaZn2": "-0.19, with a standard deviation of 0.20 over 41 sites", "InGaZn": "-0.12, with a standard deviation of 0.27 over 42 sites", "InZn3": "-0.08, with a standard deviation of 0.30 over 97 sites", "Zn4": "-0.06, with a standard deviation of 0.34 over 68 sites", "In2Zn2": "0.00, with a standard deviation of 0.32 over 44 sites", "In3Zn": "0.10, with a standard deviation of 0.35 over 11 sites", "InGaZn2": "0.16, with a standard deviation of 0.36 over 43 sites", "Ga2Zn": "0.18, with a standard deviation of 0.31 over 19 sites", "GaZn3": "0.19, with a standard deviation of 0.34 over 64 sites", "In2GaZn": "0.21, with a standard deviation of 0.30 over 11 sites", "Ga2Zn2": "0.51, with a standard deviation of 0.37 over 11 sites"}}